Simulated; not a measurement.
{"formula": "SrPdAuGa2", "space_group": "P4/nmm", "property": "Mössbauer parameters", "of": {"nucleus": "197Au"}, "method": {"name": "r²SCAN", "program": "dft", "known_error": "Those of linear gold(I) were 11 to 38% too small, and those of square-planar gold(III) up to 1.9 mm/s off, most of all where the measured one is near zero."}, "notes": ["Spin–orbit coupling is left out, which can move the gradients at and beside Au. In our tests it moved some heavy elements' by next to nothing, and Bi's in Bi₂Se₃ by over half.", "The line was fitted to shifts from −1.47 to +2.45 mm/s, so one outside that range may be further off."], "structure": {"origin_choice": 2, "cell": {"a": 4.474, "c": 10.331}, "sites": [["Sr", "2c", 0.25, 0.25, 0.2451], ["Pd", "2a", 0.75, 0.25, 0], ["Au", "2c", 0.25, 0.25, 0.6361], ["Ga", "2b", 0.75, 0.25, 0.5], ["Ga", "2c", 0.25, 0.25, 0.8883]], "relaxed_in": "r²SCAN", "starting_structure": "a calculated one from the Open Quantum Materials Database"}, "values": {"sites": {"Au": {"isomer_shift_mm_per_s": null, "quadrupole_splitting_mm_per_s": -0.28, "Vzz_1e21_V_per_m2": -2.6, "asymmetry": 0, "Vzz_axis": "along c (towards a neighbouring Ga)"}}}, "ground_state": {"method": "r²SCAN", "program": "dft", "energy_above_hull_meV_per_atom": 0, "magnetic_order": "none"}, "notes_on_the_results": {"notes": ["The parameters are for atoms at rest. Velocities are for the γ ray of 77.3 keV. The splitting has the sign of eQVzz, for the ground level's tabulated quadrupole moment Q of +547 mb (Stone, IAEA, INDC(NDS)-0833, 2021).", "At Au the isomer shift comes out as +4.84 mm/s.", "At Au, a coarser mesh of k-points changes the quadrupole splitting by 0.03 mm/s.", "By Löwdin's projections in the DFT code, Au's d orbitals hold 9.55 electrons, and dxy + dx²−y² − (dxz + dyz)/2 − dz² is −0.01, with z along the axis of Vzz. These counts move charge from anions to cations, so they compare only between sites with like neighbours, and to about 0.03 electron. A positive imbalance makes Vzz more positive, but uneven p orbitals, which aren't counted, often outweigh it.", "The isomer shift is against a source in Pt, from the density at the nucleus by a straight line that is fitted to the measured shifts of 12 sites. It misses those by nearly a fifth of their range, so the shift isn't given as a value."]}, "run_times": {"this_property": ["r²SCAN single point with electric field gradients (10 atoms, 1,960 k-points): 88 s on 4 vCPUs (Intel Xeon).", "r²SCAN single point with electric field gradients on a coarser k-mesh as a check (10 atoms, 968 k-points): 30 s on 4 vCPUs (Intel Xeon).", "r²SCAN single point (10 atoms, 432 k-points): 29 s on 4 vCPUs (AMD EPYC).", "Together these used 9.8 vCPU-minutes."]}}